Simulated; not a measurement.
{"formula": "C20H10F2N2O2", "space_group": "P-1", "property": "point defect", "of": {"defect": "S on F's site"}, "method": {"name": "r²SCAN+rVV10 supercell at one k-point, searched from several starting structures in PBEsol, relaxed in VASP, given its energies by single points in our DFT code, corrected for its size, and set against HSE06's band edges", "program": "VASP 6.6.1 for the supercells' structures, with our DFT code for their energies, our DFT code for the band edges and the permittivity, our DFT code for the search for higher spins, and pydefect 0.10.1 for the correction", "known_error": "Twenty-four acceptors' levels were 0.26 eV from measured ones on average, and mostly too deep; formation energies were 0.5 eV off for Schottky and Frenkel pairs, nearly all in halides, and a like calculation of neutral oxygen vacancies was 0.8 eV off. All those tests but the oxygen vacancies' had VASP's energies for the supercells, and not our DFT code's. For those energies the cells weren't relaxed again in our DFT code, which would usually change the energies only slightly. A capture's relaxation and emission peak are more sensitive to that."}, "notes": ["Charges from +1 to −1 were calculated, in a supercell of 108 atoms whose images lie 9.4 Å apart. There, at one mean-value k-point, away from Γ, VASP relaxed nine defect structures with PBEsol, and then, with r²SCAN+rVV10, the best at each charge that the defect held. A relaxation stops, often at its first step in the second functional, once it is predicted to gain under 4 meV more in the first or 8 meV in the second, and that gain is counted. One that runs out of steps may have up to 50 meV left. The size correction (after Kumagai and Oba) uses a static permittivity of 2.7 to 4.6 by axis.", "The remaining notes are on the crystal's structure and ground state.", "In a crystal of molecules, the gap in r²SCAN+rVV10 was typically 35 to 45% narrower than by G₀W₀ in our tests."], "caution": "Some of these results are doubtful; see the notes after them.", "values": {"host_band_gap_eV": 3.75, "stable_charges": null, "transition_levels": [{"charges": "0/-1", "above_valence_band_eV": 2.02, "below_conduction_band_eV": 1.74}], "formation_energy_with_fermi_level_at_valence_band_top_eV": {"0": 0.38, "-1": 2.4}, "formation_energy_with_fermi_level_in_mid_gap_eV": 0.38, "growth_for_these_energies": {"chemical_potentials_from_elements_at_0_K_eV": {"S": 0.0, "F": -3.19}, "in_equilibrium_with": ["the phases into which the crystal would decompose, in its place", "elemental C", "elemental S", "solid H₂O from the Materials Project", "solid NH₄HF₂ from the Materials Project", "solid NH₄HCO₃ from the Materials Project", "solid NH₄F from our own calculations"]}, "unpaired_electrons": {"0": 1, "-1": 0}, "capture_of_a_carrier": {"charge_before": -1, "captures": "hole", "zero_phonon_line_eV": 2.02, "relaxation_energy_eV": 0.16, "mean_phonon_energy_meV": null, "huang_rhys_factor": null, "classical_barrier_to_nonradiative_capture_eV": null, "emission_peak_if_radiative_eV": 1.86, "emission_width_at_300_K_eV": 0.21}}, "structure": {"cell": {"a": 6.849, "b": 7.443, "c": 8.296, "alpha": 108.5, "beta": 93.32, "gamma": 111.17}, "sites": [["C", "2i", 0.0596, 0.1546, 0.4293], ["C", "2i", 0.1539, 0.9564, 0.5742], ["C", "2i", 0.2147, 0.1098, 0.5039], ["C", "2i", 0.2203, 0.8485, 0.0526], ["C", "2i", 0.2322, 0.9234, 0.9203], ["C", "2i", 0.2595, 0.5975, 0.1671], ["C", "2i", 0.262, 0.6718, 0.029], ["C", "2i", 0.2844, 0.8288, 0.7645], ["C", "2i", 0.3116, 0.5728, 0.873], ["C", "2i", 0.3233, 0.6523, 0.7423], ["H", "2i", 0.106, 0.2756, 0.3756], ["H", "2i", 0.1834, 0.9278, 0.1728], ["H", "2i", 0.3405, 0.4346, 0.8548], ["H", "2i", 0.3829, 0.1936, 0.5095], ["H", "2i", 0.3623, 0.5795, 0.6207], ["O", "2i", 0.316, 0.9148, 0.6409], ["N", "2i", 0.263, 0.5391, 0.2805], ["F", "2i", 0.2003, 0.0967, 0.9431]], "relaxed_in": "r²SCAN+rVV10", "starting_structure": "a measured one from the Crystallography Open Database"}, "ground_state": {"method": "r²SCAN+rVV10", "program": "our DFT code", "energy_above_hull_meV_per_atom": 369, "magnetic_order": "none"}, "notes_on_the_results": {"notes": ["Aligned by the mean electrostatic potential, HSE06's valence-band top lies 0.42 eV below r²SCAN+rVV10's, and its conduction-band bottom 0.39 eV above r²SCAN+rVV10's, whose gap is 2.95 eV with the supercell's settings. Unless it is said below, a deep level stays put while those edges move, so its depth changes by that edge's shift.", "The formation energies and levels are from single points in our DFT code with r²SCAN+rVV10, at the same k-point, on the structures that VASP relaxed: the perfect cell's and the defect's at charges of +1, 0 and −1. The elements' energies are our DFT code's too, as the chemical potentials are. The structures, the spins, the orbitals that decide which states count and the relaxation that follows a capture are VASP's. So are r²SCAN's own gap and band edges above, and the energy by which the perfect crystal traps a carrier, which therefore compares only roughly with the energies here.", "It isn't known whether the defect can turn positive.", "At a charge of −1, it has 1 C at 1.71 Å, where F had 1 C at 1.34 Å, and lies 0.4 Å off the site. At a charge of 0, with one unpaired electron and 40% of the atoms' spin on one S, it has 1 C at 1.69 Å, where F had 1 C at 1.34 Å, and lies 0.4 Å off the site.", "At a charge of +1 it or the atoms near it can rearrange, but the best such structure that was found seems to miss being stable by 0.17 eV (which isn't settled) where it comes nearest: it has 1 C at 1.71 Å, where F had 1 C at 1.34 Å, and lies 0.7 Å off the site.", "By these energies the crystal can't form from F₂, H₂, N₂ and O₂ at 1000 K and 1 bar (−1.09 eV for F, −0.71 eV for H, −1.03 eV for N and −1.10 eV for O), so, of the growths that its competing phases allow, the one that needs the least of those gases is taken, whether or not it is the best. These energies put the crystal 369 meV per atom above its competing phases of other formulas, so it is taken as level with them, which narrows the chemical potentials' range or fixes them.", "Where a closed shell's last filled and first empty orbitals lay close in energy and were at least partly localised, our DFT code relaxed it in r²SCAN+rVV10 both without spin and as a triplet. For the charge of +1, where they lay 0.17 eV apart, the triplet lies 0.11 eV higher than the closed shell once the spread carriers have moved with the band edges (0.31 eV lower before). So the spin at +1 is unsure in r²SCAN+rVV10. No state with opposed spins and no net moment was sought.", "For the charge of +1 the higher spin is passed over only for how its spread carriers are counted. With the true, wider gap the defect might hold them otherwise than in r²SCAN+rVV10, and that spin might then be the lower. So the energy at a charge of +1 turns on that, and isn't settled. That leaves the list of stable charges unsettled.", "At a charge of −1 the defect can capture a hole from the valence-band top, which frees 2.02 eV. The atoms then move, by 2.0 amu^½ Å in mass-weighted distance, and give 0.16 eV to phonons, so the emission peaks at 1.86 eV. Of that relaxation, 0.08 eV is the correction for the cell's size, mostly for the ions' polarisation beyond it. The motion and its forces are only those within the cell. They relax too little within the cell for the phonons' energy to be told from noise, but by a classical estimate the band is 0.21 eV wide at half its height at 300 K. As it came, that energy is 104 meV, for a Huang–Rhys factor of 1.5, which is only for information. The two states' parabolas cross 5.4 eV up, which is the classical barrier to capture without light. Any error in HSE06's gap passes into these energies. With so little relaxation the barrier can't be told from noise either. The hole is taken from its band's edge, though by this method it first traps itself in this crystal, by perhaps 0.28 eV, which would lower the zero-phonon line by as much. In our tests in GaN, this method's emission peaks were 0.15 to 0.9 eV too low.", "This method gives each carrier all of its band edge's move from r²SCAN to HSE06, or none of it, though a carrier may really take a part. Carriers that several atoms near the defect share are given none, which may leave the calculated state too low at a charge of +1. So the energy at a charge of +1 turns on that, and isn't settled.", "These numbers aren't settled, and are only for information. The charges that came out stable are 0 and −1. With the Fermi level at the valence-band top, the formation energy came out at 0.55 eV at a charge of +1.", "With the Fermi level less than 1.35 eV below the conduction-band bottom its energy is below zero, so it would form until it had pushed the Fermi level back. No growth is in equilibrium with so unstable a crystal. Its own atoms' chemical potentials are on average 0.37 eV higher than those that are used, and one element's may be many times that, which would shift the formation energies, but not the levels. The supercell's shape and volume were held, and the strain around this S reaches its images, so the formation energies may be too high or too low.", "Only the nearest neighbours are listed, so longer bonds may be left out. HSE06 often makes so wide a gap too narrow, by a few tenths of an eV or, in the widest, by over 2 eV, so levels may lie further from one edge or both than is given, and one just inside the true gap may be missed. The edges' error also passes into the formation energies of charged states, and of those with a shallow or localised carrier.", "The remaining notes are on the crystal's structure and ground state.", "Its volume ends 7% smaller than in the measured structure from which it began. The calculation leaves out thermal and zero-point expansion."]}, "run_times": {"this_property": ["Our DFT code, r²SCAN single point, 2 runs (36 atoms): 6 s (36 k-points) and 13 s (120 k-points) on 16 vCPUs (AMD EPYC).", "Our DFT code, r²SCAN single point with band energies, 4 runs (36 atoms): from 9 s (60 k-points, bands at 4 k-points) to 16 s (36 k-points, bands at 106 k-points) on 16 vCPUs, summing to 53 s.", "Our DFT code, HSE06 single point with band energies (36 atoms, 36 k-points, bands at 7 k-points): 2.0 min on 32 vCPUs (Intel Xeon).", "Our DFT code, r²SCAN DFPT Γ-point phonons, permittivity and Born charges with their ground state (36 atoms, 36 k-points, further k-points of its own for the field's response): 62 s on 16 vCPUs (Intel Xeon).", "pydefect, finite-size charge corrections, 10 runs: 2 to 4 s each on 4 vCPUs (AMD EPYC), summing to 28 s.", "Our DFT code, r²SCAN+rVV10 relaxation of a supercell's atoms, to compare its spins, 2 runs (108 atoms, 1 k-point): 82 s (4 steps) and 11 min (spin-polarised, 12 steps) on 4 vCPUs (Intel Xeon).", "Our DFT code, r²SCAN+rVV10 single point, 4 runs (108 atoms, 1 k-point): from 26 s to 49 s (spin-polarised) on 4 vCPUs (Intel Xeon), summing to 2.1 min.", "Our DFT code, r²SCAN+rVV10 single point with band energies (36 atoms, 60 k-points, bands at 4 k-points): 37 s on 4 vCPUs (Intel Xeon).", "Its runs, timed or not, include those on the perfect crystal, and any on an element, but not those behind its hull of competing phases."]}}